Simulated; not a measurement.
{"formula": "La4O4(PO4)Cl", "space_group": "Pmn2_1", "property": "refractive index and optical absorption", "method": {"name": "r²SCAN by independent particles, moved to HSE06's gap, without excitons, local fields, phonons or spin–orbit coupling", "program": "dft", "known_error": "In our tests on 54 crystals with direct gaps over 1.2 eV, it missed the refractive index measured below the gap by 3% on average, while Abbe numbers were about a quarter too high, and absorption near the edge was often only half the measured."}, "notes": ["r²SCAN misplaces the f levels of La, so the transitions from or to them are unreliable.", "The onsets share the error of HSE06's gap. In our tests on 19 crystals other than halides to which it gave over 6 eV, HSE06 missed the measured gap, mostly an edge of absorption, by 0.65 eV on average, and was usually too narrow.", "The remaining notes are on the crystal's structure and ground state.", "The gap in r²SCAN is typically 20 to 30% too narrow, by our tests."], "caution": "The crystal's structure or ground state is in some doubt; see the notes after the results.", "values": {"refractive_index_at_long_wavelengths": 1.88, "electronic_permittivity": 3.53, "refractive_index_at_589_nm": 1.91, "refractive_index_at_589_nm_by_polarisation": {"along a": 1.88, "along b": 1.92, "along c": 1.92}, "birefringence_at_long_wavelengths": 0.036, "birefringence_at_589_nm": 0.038, "abbe_number": 47, "onset_of_direct_absorption_at_1_per_μm_eV": 6.36, "onset_above_band_gap_eV": 0.31, "onset_of_direct_absorption_at_10_per_μm_eV": 6.74, "direct_absorption_at_589_nm_per_μm": 0, "efficiency_of_an_ideal_solar_cell_0.5_μm_thick_by_direct_absorption_percent": 0.0}, "structure": {"cell": {"a": 13.369, "b": 5.973, "c": 5.772}, "sites": [["La", "4b", 0.1595, 0.0147, 0], ["La", "4b", 0.1644, 0.4922, 0.4875], ["P", "2a", 0, 0.5468, 0.9725], ["O", "2a", 0, 0.5738, 0.7065], ["O", "2a", 0, 0.7842, 0.0828], ["O", "4b", 0.0935, 0.4199, 0.0548], ["O", "4b", 0.2362, 0.7603, 0.7467], ["O", "4b", 0.2465, 0.7539, 0.2413], ["Cl", "2a", 0, 0.0921, 0.5422]], "relaxed_in": "r²SCAN", "starting_structure": "a guess, made by putting other elements into another crystal's structure, and relaxing or resizing it with learned potentials"}, "ground_state": {"method": "r²SCAN", "program": "dft", "energy_above_hull_meV_per_atom": 24, "magnetic_order": "none"}, "notes_on_the_results": {"notes": ["Every transition is moved up by 1.15 eV, which makes the least direct gap 6.12 eV, as in HSE06. The band gap in HSE06 is 6.05 eV, and without phonons nothing is absorbed between the two.", "The transition across r²SCAN's least direct gap, at Γ, is forbidden or nearly so: its Kane energy 2|p|²/m is under 0.01 eV. The first transition at that point whose mean Kane energy is 1 eV or more lies 0.75 eV higher.", "Some polarisation reaches 1 per μm at 6.32 eV, and at 6.45 eV all of them do, a spread of 0.13 eV. By axis, it is first reached at 6.45 eV along a, 6.42 eV along b and 6.32 eV along c.", "Up to 13 eV, the mean ε₂, smoothed by 0.1 eV, has peaks of 4.3 at 8.0 eV and 5.7 at 11.2 eV.", "The remaining notes are on the crystal's structure and ground state.", "The crystal's relaxation moved far from the starting structure.", "The crystal lies 24 meV per atom above another structure of this formula, in space group P2_1/c."]}, "run_times": {"this_property": ["HSE06 single point with band energies (28 atoms, 18 k-points, bands at 6 k-points): 38 s on 16 vCPUs (Intel Xeon).", "r²SCAN single point with independent-particle optics (28 atoms, 48 k-points, 24-point k-mesh for the optics, 294 bands, k·p interpolation between the k-points): 4.8 min on 4 vCPUs (Intel Xeon).", "r²SCAN single point with independent-particle optics (28 atoms, 48 k-points, 1 k-point for the optics, 153 empty bands): 2.0 min on 4 vCPUs (Intel Xeon).", "Together these used 37 vCPU-minutes."]}}